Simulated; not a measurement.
{"formula": "LaAgTe2", "space_group": "Amm2", "property": "band gap", "method": {"name": "HSE06, without phonons or spin–orbit coupling, but for the values that name the coupling", "program": "dft", "known_error": "In our tests on 80 compounds of Cu or Ag, HSE06 missed the measured gap by 0.35 eV on average, and was usually too narrow."}, "notes": ["HSE06's band edges were sought on its k-mesh, at points where the ground state's bands lie at or near their edges, and where its own levels pointed to a narrower gap. So a place that symmetry doesn't fix is usually taken from those bands, and is only rough.", "The change that spin–orbit coupling makes to the gap is from HSE06 made self-consistent with it.", "Coordinates of k are in the reciprocal axes of the conventional cell."], "structure": {"cell": {"a": 4.861, "b": 4.272, "c": 12.321}, "sites": [["Ag", "2a", 0, 0, 0], ["La", "2b", 0.5, 0, 0.2102], ["Te", "2a", 0, 0, 0.6547], ["Te", "2b", 0.5, 0, 0.9035]], "relaxed_in": "r²SCAN+rVV10", "starting_structure": "a calculated one from the Alexandria database"}, "values": {"band_gap_eV": 0.59, "gap_type": "indirect", "valence_top_at": "near k = (0.5, 0.11, 1)", "conduction_bottom_at": "zone-boundary point k = (0, 0, 1)", "least_direct_gap_eV": 1.14, "least_direct_gap_at": "zone-boundary point k = (0, 0, 1)", "band_gap_with_spin_orbit_eV": 0.55, "least_direct_gap_with_spin_orbit_eV": 1.06}, "ground_state": {"method": "r²SCAN+rVV10", "program": "dft", "energy_above_hull_meV_per_atom": 109, "band_gap_eV": 0.37, "band_gap_with_spin_orbit_eV": 0.33, "magnetic_order": "none"}, "notes_on_the_results": {"notes": ["The remaining notes are on the crystal's structure and ground state.", "Another structure of this formula, one from Alexandria in space group P2_1/c, lies 103 meV per atom below the crystal."]}, "run_times": {"this_property": ["HSE06 single point with band energies, 2 runs (4 atoms): 6 s (36 k-points, bands at 1 k-point) and 34 s (144 k-points, bands at 3 k-points) on 16 vCPUs (Intel Xeon).", "HSE06 single point (4 atoms, 144 k-points): 19 s on 16 vCPUs (Intel Xeon).", "HSE06+SOC single point with band energies (4 atoms, 36 k-points, bands at 1 k-point): 46 s on 16 vCPUs (Intel Xeon).", "Together these used 28 vCPU-minutes."]}}